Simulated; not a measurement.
{"formula": "HfFeSb", "space_group": "F-43m", "property": "relaxed structure and formation energy", "method": {"name": "r²SCAN", "program": "dft", "known_error": "On magnetic metals in our tests, it missed measured formation enthalpies by 0.08 eV per atom and volumes by 2% on average. Its competing phases and elements may have used any of our builds. Put on one zero, their energies agreed within 0.13 meV per atom in nine of ten, but about one magnetic run in fifty ended in another state."}, "notes": ["A learned potential took the relaxation's first steps, and DFT finished it. No distortion of lower symmetry was looked for, except any that an order of spins or orbitals brings, so the crystal may be unstable against one.", "The values with spin–orbit coupling rest on a further run, with no atom moved and the spins started along c. All the others leave it out.", "The hull is built from a list of measured and predicted phases of these elements, in the same method. Most of those were relaxed by a learned potential and then loosely by DFT, which in a few left the potential's cell as it was.", "In our tests the cohesive energies of 22 transition metals missed by 0.4 eV per atom on average, and a compound carries its elements' errors in proportion.", "The states at the Fermi level are averaged over about 0.1 eV.", "r²SCAN puts the magnetic metals Cr, Fe and Co too low in energy beside many of their compounds, so one that has been made can seem unstable, most of all where that element is among its competing phases. In our tests, the formation energies of CoSb, Co₂P, Zr₂Co, HfCo₂, FeGe, FeSi and Cr₃Si lay about 0.1 to 0.2 eV per atom above measured ones, but those of Pt's alloys with Cr or Fe (CrPt₃, FePt, FePt₃ and Fe₃Pt) lay about as far below.", "r²SCAN can give a metal moments that are too large, or that the real one lacks, and can choose the wrong order."], "caution": "Some of these results are doubtful; see the notes after them.", "structure": {"cell": {"a": 6.123}, "sites": [["Hf", "4a", 0, 0, 0], ["Fe", "4c", 0.25, 0.25, 0.25], ["Sb", "4b", 0.5, 0.5, 0.5]], "relaxed_in": "r²SCAN", "before_relaxation": {"source": "a calculated one from the Open Quantum Materials Database", "space_group": "F-43m", "cell": {"a": 6.113}, "sites": [["Hf", "4a", 0, 0, 0], ["Fe", "4c", 0.25, 0.25, 0.25], ["Sb", "4b", 0.5, 0.5, 0.5]]}}, "values": {"formation_energy_eV_per_atom": -0.334, "energy_above_hull_meV_per_atom": 82, "cohesive_energy_eV_per_atom": 4.86, "band_gap_eV": 0.0, "states_at_fermi_level_per_eV_per_atom": 0.39, "unenhanced_sommerfeld_coefficient_mJ_per_K2_per_mol_of_atoms": 0.92, "density_g_per_cm3": 10.3, "volume_Å3_per_atom": 19.13, "magnetic_order": "ferromagnetic", "kind_of_order_is_decided_in_this_method": true, "net_moment_μB_per_formula_unit": 1.0, "formation_energy_with_spin_orbit_eV_per_atom": -0.331, "band_gap_with_spin_orbit_eV": 0.0, "states_at_fermi_level_with_spin_orbit_per_eV_per_atom": 0.39, "dimensions_of_bonding": 3, "is_polar": false, "nearest_neighbours_Å": {"Fe–Sb": 2.65, "Hf–Fe": 2.65}, "neighbours": {"Hf": "4 Fe at 2.65 Å and 6 Sb at 3.06 Å", "Fe": "4 Hf at 2.65 Å and 4 Sb at 2.65 Å", "Sb": "4 Fe at 2.65 Å and 6 Hf at 3.06 Å"}, "lowest_mixture_of_other_formulas": [{"formula": "HfSb", "space_group": "Cmcm", "share_of_atoms": 0.667, "formation_energy_eV_per_atom": -0.624, "structure_is_from": "the Materials Project"}, {"formula": "Fe", "share_of_atoms": 0.333}], "energy_above_that_mixture_meV_per_atom": 82}, "notes_on_the_results": {"notes": ["The formation energy is relative to hcp Hf, ferromagnetic bcc Fe and rhombohedral Sb.", "Learned potentials relaxed some other structures of this formula and put them higher, and DFT didn't calculate them, so one may still be lower. The nearest is in space group Pnma, and is estimated to lie about 55 meV per atom higher.", "The relaxed crystal is itself among the listed phases, one from OQMD."]}, "run_times": {"relaxation_and_ground_state": ["The learned potential PET-OMat, first guess at the structure, which DFT may not use (3 atoms): 14 s on 4 vCPUs (Intel Xeon).", "r²SCAN single point, 9 runs: from 4 s (3 atoms, 6×6×6 k-mesh, spin-polarised) to 44 s (6 atoms, 768 k-points, spin-polarised) on 4 vCPUs, summing to 2.2 min.", "r²SCAN single point, 2 runs (spin-polarised): 22 s (6 atoms, 2,048 k-points) and 93 s (12 atoms, 1,024 k-points) on 16 vCPUs (Intel Xeon).", "r²SCAN relaxation (3 atoms, 9×9×9 k-mesh, spin-polarised, 5 steps): 8 s on 4 vCPUs (AMD EPYC).", "r²SCAN relaxation, 4 runs (spin-polarised): from 9 s (3 atoms, 16×16×16 k-mesh, 4 steps) to 26 s (6 atoms, 768 k-points, 4 steps) on 16 vCPUs, summing to 73 s.", "r²SCAN single point (3 atoms, 8×8×8 k-mesh, spin-polarised, light settings): 11 s on 4 vCPUs (Intel Xeon).", "r²SCAN single point with band energies, 3 runs (3 atoms, 16×16×16 k-mesh, spin-polarised): from 13 s (bands at 21 k-points) to 16 s (bands at 132 k-points) on 4 vCPUs (AMD EPYC), summing to 42 s.", "r²SCAN single point with density of states (3 atoms, 13×13×13 k-mesh, spin-polarised): 11 s on 4 vCPUs (AMD EPYC).", "r²SCAN+SOC single point with density of states (3 atoms, 13×13×13 k-mesh): 52 s on 4 vCPUs (AMD EPYC).", "Together these used 68 vCPU-minutes."]}}